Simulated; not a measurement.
{"formula": "DyPd2Sn", "space_group": "Fm-3m", "property": "surface energy and work function", "of": {"face": "(1 1 1)", "termination": "half a plane of Dy, with Pd at 0.97 Å beneath it as cut"}, "method": {"name": "r²SCAN on a slab", "program": "our DFT code", "known_error": "In our r²SCAN tests, work functions were 0.2 eV too low on average and up to 0.7 (37 faces of 16 crystals), and five elements' mean surface energies within 21% of measurement; compounds' are untested."}, "notes": ["The surface stress is rough: in our test on one face of a metal, it went from 0.8 to 1.9 N/m with the mesh and the thickness.", "The cut leaves half of one plane on each side, and a face that ends in a whole plane can have very different values.", "The cut breaks 20.4 Dy–Pd (2.92 Å), 15.3 Dy–Sn (3.37 Å), 15.3 Pd–Pd (3.37 Å) and 10.2 Pd–Sn (2.92 Å) bonds per nm², for the two new faces together.", "The slab is bare and stoichiometric. A learned potential (PET-OMat) chose its cut and starting positions, from which r²SCAN relaxed it. A reconstruction may have been missed, and no other thickness was tried.", "The values leave out spin–orbit coupling.", "The remaining notes are on the crystal's structure and ground state.", "A real form can lie above another if it is made at high pressure or temperature. DFT can also misrank two forms, as r²SCAN puts rutile above anatase, and hcp Co above bcc.", "Dy is calculated as trivalent, with its 4f electrons held in the core, so their moment and levels are left out. Its PAW file is pslibrary's, regenerated with an added f projector that was set by agreement with VASP.", "The ground state's values with spin–orbit coupling are our DFT code's without it, plus the changes that VASP finds in r²SCAN, since our DFT code can't add it with our PAW files that hold 4f electrons in the core."], "caution": "Some of these results are doubtful; see the notes after them.", "values": {"surface_energy_J_per_m2": 1.33, "work_function_eV": 2.73, "tensile_surface_stress_averaged_over_directions_N_per_m": 2.7, "outer_atoms_move_out_from_slab_middle_A": {"Dy": -0.19}}, "structure": {"cell": {"a": 6.735}, "sites": [["Dy", "4a", 0, 0, 0], ["Pd", "8c", 0.25, 0.25, 0.25], ["Sn", "4b", 0.5, 0.5, 0.5]], "relaxed_in": "r²SCAN", "starting_structure": "a measured one from the Crystallography Open Database", "slab": {"atoms": 32, "thickness_A": 15.6, "surface_cell": {"a": 4.76, "b": 8.25, "gamma": 90.0}}}, "ground_state": {"method": "r²SCAN", "program": "our DFT code", "energy_above_hull_meV_per_atom": 15, "magnetic_order_without_4f_moments": "none"}, "notes_on_the_results": {"notes": ["Relaxing moves Pd atoms by up to 1.3 Å, so the values are of a face that has rearranged, and may no longer end as it was cut.", "Another cut of this face gives 1.33 J/m², as the mean of its two sides.", "Another cut of this face gives 1.27 J/m².", "The remaining notes are on the crystal's structure and ground state.", "The crystal lies 15 meV per atom above another structure of this formula, one from OQMD in space group P6_3/mmc."]}, "run_times": {"this_property": ["The learned potential PET-OMat, first guess at the structure, which DFT may not use (4 atoms): 8 s on 4 vCPUs (Intel Xeon).", "The learned potential PET-OMat, screening and relaxations of candidate slabs, 3 runs (at most 112 atoms): from 29 s (1 face) to 2.3 min (8 faces) on 16 vCPUs, summing to 3.9 min.", "Our DFT code, r²SCAN relaxation in a fixed cell, 6 runs (cell with vacuum): from 18 s (16 atoms, 64 k-points, 5 steps) to 89 s (40 atoms, 32 k-points, 6 steps) on 16 vCPUs (AMD EPYC), summing to 5.2 min.", "Our DFT code, r²SCAN single point, 8 runs: from 20 s (16 atoms, 144 k-points, cell with vacuum) to 2.5 min (40 atoms, 72 k-points, cell with vacuum) on 16 vCPUs (AMD EPYC), summing to 7.0 min.", "Our DFT code, r²SCAN single point, 3 runs (4 atoms): from 35 s (2,448 k-points) to 73 s (3,024 k-points) on 4 vCPUs (AMD EPYC), summing to 2.5 min.", "Together these used 4.5 vCPU-hours.", "These runs were for 6 cuts of its faces together."]}}